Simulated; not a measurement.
{"material": "amorphous SiO₂/largely crystalline HfO₂ with an oxide layer of 50% Gd and 50% Yb", "family": "dipole layers between amorphous silica and largely crystalline hafnia", "design": {"dopant": "Gd", "codopant": "Yb", "share": 50}, "added_cations_1e14_per_cm2": {"Gd": 3.63, "Yb": 3.63}, "method": "Learned potentials made this structure. NEP89 quenched the two films, and PET-MAD relaxed them, and then, with every mass set to 25 u, melted the middle of the stack at 5000 K, held it at 3200 K for 4.5 ps, cooled it to 1400 K in 9 ps and then to 100 K, and relaxed it. r²SCAN in VASP at 420 eV (PAW, Γ point, dipole correction) then relaxed it for up to 12 steps, towards 0.12 eV/Å. Atoms tagged 0 stayed where the potentials put them, and those tagged 2 moved as one body. A threshold shift is the vacuum step of a blank, which is the same stack with a layer of HfO₂, less this stack's. The learned potential is poor for open 4f shells, so it melted Y in place of Gd, and only the DFT relaxation tells the two apart. There Gd is trivalent, with its 4f electrons held in the core, so their levels are left out of the gap. The learned potential is poor for open 4f shells, so it melted Lu in place of Yb, and only the DFT relaxation tells the two apart. There Yb is trivalent, with its 4f electrons held in the core, so their levels are left out of the gap. Our DFT code has no PAW file of Eu, Gd or Yb with 4f in the core, so VASP calculated these cells. The undoped ones are our DFT code's.", "check_against_measurements": "This method missed its check: for six elements, differences between mean shifts were 0.32 V off, where 0.25 was allowed and predicting no change gives 0.44. That supports a large change's direction, and not its size. The other quantities are unchecked. Measured with Gd alone, in other stacks: about −0.35 V from a cap of unknown dose, though +0.11 V without the gate's silicon overlayer (Caraveo-Frescas et al., Applied Physics Letters, 2012). No measured shift was compared for Yb.", "limits": "There is no silicon channel, gate metal or fixed charge, and the layer was put at the interface by hand. The potentials have no explicit long-range electrostatics. PET-MAD's energies favour large dipoles more than r²SCAN's do, so it probably exaggerates differences between layers. The slab's free faces can set its gap. The melt's height is fixed by an assumed volume for each oxide, which the added thickness mostly repeats.", "note": "This is one small glass. Its step scatters from glass to glass by 0.6 to 1.2 V, depending on the layer, so only the mean of many is a prediction. A state's shares are of its weight inside VASP's PAW spheres, and another division would give other shares.", "zero_of_the_shifts": "The blank only adds HfO₂ to HfO₂, which should shift nothing, yet its vacuum step lies 0.26 ± 0.05 V from that of the stack with no layer, for an unknown cause. So the zero of these shifts is unsure by about that much, and those from the blank were mostly more negative than the measured ones.", "threshold_shift_of_all_cells_V": {"mean": -0.424, "standard_error": 0.083, "cells": 128, "mean_from_the_stack_with_no_layer": -0.159}, "r2SCAN": {"vacuum_step_hafnia_less_silica_eV": -1.388, "slab_gap_eV": 4.063, "highest_filled_state_shares": {"O": 0.9, "Si": 0.0, "Hf": 0.0, "Yb": 0.01, "Gd": 0.09}, "lowest_empty_state_shares": {"O": 0.14, "Si": 0.0, "Hf": 0.86, "Yb": 0.0, "Gd": 0.0}, "threshold_shift_V": -0.434, "largest_force_left_eV_per_angstrom": 0.26, "dopants": {"Gd": {"effective_coordination_number": 5.08, "oxygen_bond_angstrom": 2.283, "share_of_its_oxygens_on_Si": 0.38, "share_of_its_oxygens_on_Hf": 0.67}, "Yb": {"effective_coordination_number": 4.96, "oxygen_bond_angstrom": 2.185, "share_of_its_oxygens_on_Si": 0.61, "share_of_its_oxygens_on_Hf": 0.39}}, "Si_O_Si_bridges": 40, "oxygens_on_one_Si": 16, "O_O_bonds": 0}, "structure_from_the_learned_potentials": {"cell_angstrom": [10.5, 10.5, 29.0], "elements": "O O Si O O O O O O Si Si Si Si O O Si O Si O O O Si Si O O Si O O Si O O O O Si O Si Si O O Si O O O O O O O O Si O O O Si O O O O Si Si Si Si O Si Si O O O O O Si O O Hf O O Hf O Hf Hf O O O Hf Hf O O Hf O Hf O Hf O O O Hf O Hf O O O O O Hf O O O O O O O O O O O O O O O O Hf O O Hf Hf O O O Hf O O Hf Hf O O O Hf O O Hf Hf O Hf Hf Hf Yb O O O O Yb Gd Gd O O Gd O O O O Yb Yb Gd O O", "tags": "11001001010010001110111011101010100111100110100101100101011000010011101021212121212121112222221211111221222211121111211111121122221122221221212211111111111111111111", "positions_angstrom": [[9.942, 4.952, 13.396], [4.187, 8.443, 9.789], [0.344, 5.976, 6.116], [9.718, 9.804, 5.304], [5.332, 1.934, 10.32], [4.152, 6.838, 7.802], [7.251, 0.693, 5.188], [1.32, 7.789, 13.141], [0.529, 8.757, 7.423], [8.537, 2.629, 10.497], [0.458, 9.596, 8.795], [3.5, 6.407, 6.375], [7.038, 5.778, 10.418], [6.832, 5.11, 6.666], [0.654, 3.058, 7.847], [5.507, 4.121, 6.534], [6.838, 10.35, 9.676], [0.469, 1.194, 13.459], [7.885, 5.677, 9.034], [6.113, 8.684, 7.808], [1.989, 1.799, 10.145], [5.913, 3.206, 9.463], [9.407, 5.343, 11.918], [4.323, 5.068, 5.918], [9.963, 2.162, 10.044], [2.037, 0.348, 10.974], [1.527, 9.054, 16.204], [5.189, 3.599, 8.042], [0.748, 2.041, 9.112], [5.562, 2.706, 5.662], [5.949, 6.936, 10.417], [8.28, 10.356, 7.392], [3.33, 0.125, 11.829], [6.818, 10.139, 8.075], [4.544, 0.043, 5.272], [0.607, 4.021, 14.115], [2.389, 10.212, 15.532], [4.028, 7.366, 12.228], [9.763, 9.086, 9.748], [5.759, 1.071, 5.825], [3.595, 9.379, 7.422], [3.292, 5.872, 10.398], [7.477, 2.735, 9.272], [9.48, 6.137, 7.045], [1.912, 5.035, 14.08], [8.721, 3.647, 7.396], [3.735, 7.748, 5.413], [1.679, 9.571, 9.988], [0.486, 8.895, 5.788], [8.869, 3.99, 11.242], [0.097, 6.232, 11.278], [1.92, 6.02, 6.593], [4.563, 8.34, 8.226], [6.094, 0.022, 12.227], [1.916, 9.595, 5.344], [6.093, 4.443, 10.508], [0.292, 7.362, 5.219], [4.341, 7.039, 10.652], [6.422, 0.839, 10.884], [8.717, 0.44, 5.92], [3.476, 9.358, 5.794], [0.119, 4.393, 5.637], [10.071, 3.192, 6.631], [6.949, 4.673, 15.568], [9.642, 1.796, 5.918], [0.574, 0.648, 8.419], [0.713, 0.297, 12.063], [3.293, 0.633, 16.529], [6.585, 0.842, 15.689], [8.234, 5.179, 7.533], [8.866, 8.723, 13.654], [5.866, 0.78, 7.422], [6.593, 6.004, 22.285], [7.774, 5.724, 14.65], [4.845, 7.117, 21.994], [6.413, 6.95, 18.314], [6.592, 4.631, 23.757], [4.994, 4.149, 19.685], [1.346, 3.34, 23.385], [6.204, 5.714, 16.623], [3.095, 4.631, 23.756], [6.577, 0.613, 20.262], [8.345, 8.59, 23.381], [3.14, 1.707, 18.268], [1.347, 9.845, 21.798], [9.773, 7.27, 16.284], [8.391, 4.585, 19.704], [6.83, 3.311, 19.248], [3.093, 6.004, 22.282], [3.094, 9.881, 23.757], [10.094, 0.757, 22.281], [10.094, 4.633, 23.758], [3.095, 2.19, 23.812], [6.595, 7.44, 23.81], [1.102, 9.977, 19.609], [1.346, 4.595, 21.801], [10.142, 7.074, 18.31], [8.332, 6.102, 18.348], [4.649, 5.619, 18.385], [3.244, 3.123, 19.92], [1.51, 0.686, 14.594], [8.343, 4.595, 21.802], [8.345, 3.34, 23.385], [9.732, 8.903, 19.007], [10.095, 2.192, 23.809], [3.094, 7.44, 23.808], [4.845, 1.869, 21.994], [10.095, 7.443, 23.809], [3.628, 9.46, 14.752], [1.605, 8.17, 18.991], [3.133, 6.538, 16.359], [8.343, 9.845, 21.797], [8.315, 1.054, 18.033], [10.028, 0.606, 20.251], [4.588, 8.287, 18.326], [3.136, 0.239, 19.93], [8.344, 7.12, 21.993], [2.893, 5.802, 20.12], [6.533, 5.746, 20.151], [6.665, 2.014, 17.342], [6.847, 8.657, 19.523], [1.209, 5.792, 18.044], [7.991, 7.627, 15.119], [6.594, 0.754, 22.284], [1.898, 3.256, 17.821], [1.224, 0.806, 18.17], [10.094, 9.883, 23.751], [1.346, 8.59, 23.381], [4.844, 9.842, 21.8], [1.346, 1.872, 21.994], [8.307, 10.224, 19.588], [1.428, 4.371, 19.554], [4.845, 4.593, 21.799], [6.595, 2.19, 23.81], [6.595, 9.881, 23.756], [4.845, 8.588, 23.383], [10.002, 3.489, 19.134], [8.344, 1.871, 21.993], [3.094, 0.754, 22.285], [2.996, 6.916, 18.332], [1.344, 7.12, 21.992], [5.123, 9.801, 19.693], [10.094, 6.005, 22.285], [4.845, 3.339, 23.383], [4.228, 4.689, 16.302], [7.798, 1.567, 11.489], [5.632, 3.986, 14.928], [8.032, 6.223, 11.666], [7.745, 3.512, 16.443], [7.595, 0.133, 13.843], [10.212, 8.55, 11.81], [5.314, 9.613, 16.251], [0.182, 3.556, 15.567], [5.266, 0.521, 18.124], [10.328, 2.356, 17.274], [6.353, 8.84, 14.422], [10.148, 5.852, 20.152], [0.871, 2.743, 13.118], [9.474, 1.039, 13.973], [4.49, 9.28, 12.884], [2.118, 6.094, 12.152], [1.276, 7.162, 15.217], [7.074, 8.236, 16.86], [4.745, 3.042, 17.69]]}, "structure_after_r2SCAN": {"cell_angstrom": [10.5, 10.5, 29.0], "elements": "O O Si O O O O O O Si Si Si Si O O Si O Si O O O Si Si O O Si O O Si O O O O Si O Si Si O O Si O O O O O O O O Si O O O Si O O O O Si Si Si Si O Si Si O O O O O Si O O Hf O O Hf O Hf Hf O O O Hf Hf O O Hf O Hf O Hf O O O Hf O Hf O O O O O Hf O O O O O O O O O O O O O O O O Hf O O Hf Hf O O O Hf O O Hf Hf O O O Hf O O Hf Hf O Hf Hf Hf Yb O O O O Yb Gd Gd O O Gd O O O O Yb Yb Gd O O", "tags": "11001001010010001110111011101010100111100110100101100101011000010011101021212121212121112222221211111221222211121111211111121122221122221221212211111111111111111111", "positions_angstrom": [[10.08, 5.295, 13.289], [4.147, 8.468, 9.785], [0.344, 5.976, 6.116], [9.718, 9.804, 5.304], [5.278, 1.966, 10.268], [4.152, 6.838, 7.802], [7.251, 0.693, 5.188], [1.155, 7.835, 12.98], [0.529, 8.757, 7.423], [8.5, 2.668, 10.536], [0.458, 9.596, 8.795], [3.5, 6.407, 6.375], [6.989, 5.828, 10.394], [6.832, 5.11, 6.666], [0.654, 3.058, 7.847], [5.507, 4.121, 6.534], [6.831, 10.367, 9.668], [0.281, 1.372, 13.325], [7.851, 5.681, 9.026], [6.113, 8.684, 7.808], [1.94, 1.835, 10.147], [5.888, 3.25, 9.469], [9.412, 5.426, 11.795], [4.323, 5.068, 5.918], [9.907, 2.214, 10.014], [1.936, 0.395, 10.982], [1.169, 9.238, 16.003], [5.189, 3.599, 8.042], [0.709, 2.051, 9.107], [5.562, 2.706, 5.662], [5.892, 6.972, 10.425], [8.28, 10.356, 7.392], [3.207, 0.203, 11.862], [6.818, 10.139, 8.075], [4.544, 0.043, 5.272], [0.572, 4.166, 14.021], [2.1, 10.386, 15.401], [3.922, 7.374, 12.212], [9.693, 9.132, 9.674], [5.759, 1.071, 5.825], [3.595, 9.379, 7.422], [3.236, 5.89, 10.357], [7.458, 2.806, 9.301], [9.48, 6.137, 7.045], [1.98, 5.046, 14.083], [8.721, 3.647, 7.396], [3.735, 7.748, 5.413], [1.625, 9.582, 10.02], [0.486, 8.895, 5.788], [8.831, 3.984, 11.38], [0.068, 6.236, 11.016], [1.92, 6.02, 6.593], [4.563, 8.34, 8.226], [5.942, 0.069, 12.151], [1.916, 9.595, 5.344], [6.063, 4.482, 10.528], [0.292, 7.362, 5.219], [4.276, 7.058, 10.642], [6.345, 0.865, 10.833], [8.717, 0.44, 5.92], [3.476, 9.358, 5.794], [0.119, 4.393, 5.637], [10.071, 3.192, 6.631], [6.783, 4.983, 15.454], [9.642, 1.796, 5.918], [0.574, 0.648, 8.419], [0.549, 0.407, 11.985], [2.943, 0.806, 16.452], [6.295, 1.206, 15.482], [8.234, 5.179, 7.533], [8.621, 8.901, 13.624], [5.866, 0.78, 7.422], [6.17, 6.401, 22.034], [7.656, 5.92, 14.467], [4.421, 7.514, 21.743], [6.044, 7.342, 18.127], [6.168, 5.028, 23.506], [4.515, 4.585, 19.443], [0.922, 3.737, 23.134], [5.967, 6.192, 16.296], [2.672, 5.028, 23.505], [6.172, 0.987, 20.049], [7.921, 8.988, 23.13], [2.686, 2.074, 18.052], [0.923, 10.243, 21.547], [9.381, 7.563, 16.189], [7.932, 4.944, 19.472], [6.34, 3.737, 19.014], [2.67, 6.401, 22.032], [2.67, 10.278, 23.506], [9.671, 1.154, 22.03], [9.671, 5.031, 23.507], [2.671, 2.587, 23.561], [6.171, 7.837, 23.559], [0.671, 10.331, 19.375], [0.922, 4.992, 21.55], [9.77, 7.444, 18.18], [7.926, 6.497, 18.199], [4.301, 5.999, 18.049], [2.831, 3.498, 19.698], [1.327, 0.923, 14.455], [7.919, 4.992, 21.551], [7.921, 3.737, 23.134], [9.339, 9.288, 18.806], [9.671, 2.589, 23.558], [2.67, 7.837, 23.556], [4.421, 2.266, 21.744], [9.671, 7.84, 23.558], [3.358, 9.638, 14.653], [1.222, 8.519, 18.805], [2.797, 6.883, 16.137], [7.919, 10.242, 21.546], [7.819, 1.426, 17.844], [9.606, 0.993, 20.004], [4.189, 8.679, 18.128], [2.72, 0.643, 19.695], [7.92, 7.517, 21.742], [2.571, 6.147, 19.86], [6.088, 6.149, 19.932], [6.213, 2.424, 17.083], [6.411, 9.046, 19.333], [0.838, 6.17, 17.82], [7.651, 7.839, 15.05], [6.17, 1.152, 22.033], [1.396, 3.582, 17.701], [0.804, 1.12, 17.92], [9.67, 10.28, 23.5], [0.922, 8.987, 23.13], [4.42, 10.239, 21.549], [0.922, 2.269, 21.743], [7.883, 10.591, 19.369], [1.004, 4.75, 19.33], [4.422, 4.99, 21.548], [6.172, 2.587, 23.56], [6.171, 10.278, 23.505], [4.421, 8.985, 23.132], [9.574, 3.888, 18.995], [7.92, 2.268, 21.742], [2.67, 1.152, 22.034], [2.63, 7.288, 18.086], [0.92, 7.517, 21.741], [4.707, 10.214, 19.471], [9.67, 6.403, 22.034], [4.422, 3.736, 23.132], [3.927, 5.064, 15.961], [7.718, 1.582, 11.486], [5.511, 4.142, 14.897], [8.042, 6.312, 11.579], [7.568, 3.916, 16.461], [7.411, 0.34, 13.743], [9.999, 8.602, 11.746], [5.02, 9.968, 16.132], [-0.043, 3.764, 15.408], [4.93, 0.957, 17.939], [9.812, 2.672, 17.133], [6.084, 9.065, 14.322], [9.743, 6.242, 19.934], [0.699, 2.923, 12.962], [9.288, 1.249, 13.853], [4.357, 9.314, 12.857], [2.006, 6.127, 12.067], [0.861, 7.303, 15.08], [6.8, 8.634, 16.763], [4.262, 3.419, 17.395]]}, "run_times": ["melt and quench of 2 cells with the learned potential PET-MAD, 64 runs (164 atoms): 2,868 to 4,470 s each on 4 vCPUs (AMD EPYC, Intel Xeon).", "r²SCAN relaxation in VASP, 128 runs (164 atoms): 917 to 5,126 s each on 16 vCPUs (AMD EPYC, Intel Xeon).", "HSE06 single point in VASP, 4 runs (164 atoms): 1,371 to 2,022 s each on 16 vCPUs (AMD EPYC, Intel Xeon)."]}